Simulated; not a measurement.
{"formula": "Zn3(PO4)2", "space_group": "P2_1/c", "property": "Bader charges", "method": {"name": "r²SCAN, with Bader's analysis of the density", "program": "our DFT code", "known_error": "In our tests on over 100 crystals, our DFT code's and VASP's mean charges of an element differed by 0.01 e in the median, and by about 0.3 e at most, in perchlorates, where our DFT code's match a calculation with all the electrons."}, "notes": ["A Bader charge is not an oxidation state: in a salt it's usually smaller, and in an alloy it also counts how the atoms share the space.", "Our own script averages the atoms' charges, and gives any maximum of the density on a bond between two like atoms of a non-metal or metalloid to those atoms.", "The remaining notes are on the crystal's structure and ground state.", "The gap in r²SCAN is typically 20 to 30% too narrow, by our tests."], "caution": "The crystal's structure or ground state is in some doubt; see the notes after the results.", "values": {"mean_charges_e": {"Zn": 1.44, "P": 3.88, "O": -1.51}, "mean_basin_volumes_Å3": {"Zn": 10.0, "P": 2.8, "O": 14.5}}, "structure": {"cell": {"a": 8.271, "b": 9.137, "c": 8.716, "beta": 112.96}, "sites": [["Zn", "4e", 0.0131, 0.1104, 0.3704], ["Zn", "4e", 0.2962, 0.1118, 0.0562], ["Zn", "4e", 0.4158, 0.7338, 0.0311], ["P", "4e", 0.1409, 0.614, 0.6793], ["P", "4e", 0.3574, 0.0599, 0.6915], ["O", "4e", 0.044, 0.181, 0.9228], ["O", "4e", 0.1285, 0.042, 0.2359], ["O", "4e", 0.1612, 0.0201, 0.603], ["O", "4e", 0.2213, 0.7255, 0.8188], ["O", "4e", 0.2517, 0.6009, 0.5725], ["O", "4e", 0.3953, 0.1836, 0.5905], ["O", "4e", 0.3943, 0.1143, 0.8702], ["O", "4e", 0.471, 0.5761, 0.1994]], "relaxed_in": "r²SCAN", "starting_structure": "a calculated one from the Materials Project"}, "ground_state": {"method": "r²SCAN", "program": "our DFT code", "energy_above_hull_meV_per_atom": 9, "magnetic_order": "none"}, "notes_on_the_results": {"notes": ["The remaining notes are on the crystal's structure and ground state.", "The crystal lies 9 meV per atom above another structure of this formula, a measured one (COD 1534346) in space group C2/c."]}, "run_times": {"this_property": ["Our DFT code, r²SCAN single point with Bader charges (52 atoms, 72 k-points): 30 s on 16 vCPUs (AMD EPYC)."]}}